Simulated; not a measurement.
{"formula": "BaCuP", "space_group": "P-6m2", "property": "infrared spectrum", "method": {"name": "r²SCAN, from the harmonic vibrations at Γ and the Born charges", "program": "dft", "known_error": "In our tests of r²SCAN on 200 measured infrared and Raman lines of 41 crystals, half of the frequencies were within 1.6% and nine in ten within 7%, soft ones worst, but no intensity was compared with a measurement."}, "notes": ["Only a few kinds of bond are examined in naming a mode's motion, so it may also stretch others.", "The lines are at their harmonic, transverse frequencies. Stability away from Γ wasn't calculated. Intensities are areas, averaged over directions and for a mole of the formula as it's written. A relative one has the largest as 100. Brackets give the direction of the field that is absorbed. Only the main shares of the kinetic energy are given."], "caution": "Some of these results are doubtful; see the notes after them.", "values": {"infrared_active_lines": 4, "strongest_line_cm-1": null}, "structure": {"cell": {"a": 4.176, "c": 4.614}, "sites": [["Ba", "1a", 0, 0, 0], ["Cu", "1d", "1/3", "2/3", 0.5], ["P", "1f", "2/3", "1/3", 0.5]], "relaxed_in": "r²SCAN", "starting_structure": "a calculated one from the Open Quantum Materials Database"}, "ground_state": {"method": "r²SCAN", "program": "dft", "energy_above_hull_meV_per_atom": 0, "magnetic_order": "none"}, "notes_on_the_results": {"notes": ["In r²SCAN the gap is only 0.15 eV, under the 0.3 eV that we ask of an infrared spectrum. So the spectrum's numbers are only as calculated, and none but the number of lines counts as a value.", "By symmetry, the optical modes are 2A2″, seen in infrared spectra alone; and 2E′, seen in both Raman and infrared spectra.", "The Born charges, as means over directions and each element's atoms, are 2.70 for Ba, 0.25 for Cu and −2.95 for P. A line's dipole needn't follow from the mean Born charges, since their principal values run from 2.23 to 3.64 for Ba and from −0.72 to 0.74 for Cu.", "The remaining notes are on the crystal's structure and ground state.", "In r²SCAN, a gap as narrow as this crystal's is often half the real one, or less."]}, "run_times": {"this_property": ["r²SCAN DFPT Γ-point phonons, permittivity and Born charges with their ground state (3 atoms, 448 k-points, 3,150-point k-mesh for the density and further k-points of its own for the field's response): 63 s on 4 vCPUs (AMD EPYC)."]}}